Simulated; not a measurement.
{"formula": "Y4Ir2In5", "space_group": "P2/m", "property": "relaxed structure and formation energy", "method": {"name": "r²SCAN", "program": "dft", "known_error": "On alloys and other crystals with few anions or none in our tests, it missed measured formation enthalpies by 0.05 eV per atom and volumes by 1.5% on average. Its competing phases and elements may have used any of our builds. Put on one zero, their energies agreed within 0.13 meV per atom in nine of ten, but about one magnetic run in fifty ended in another state."}, "notes": ["A learned potential took the relaxation's first steps, and DFT finished it. No distortion of lower symmetry was looked for, except any that an order of spins or orbitals brings, so the crystal may be unstable against one.", "The values with spin–orbit coupling rest on a further run, with no atom moved. All the others leave it out.", "The hull is built from a list of measured and predicted phases of these elements, in the same method. Most of those were relaxed by a learned potential and then loosely by DFT, which in a few left the potential's cell as it was.", "In our tests the cohesive energies of 22 transition metals missed by 0.4 eV per atom on average, and a compound carries its elements' errors in proportion.", "The states at the Fermi level are averaged over about 0.1 eV.", "A label such as Y1 counts that element's sites, in the structure's order.", "The formation energy is relative to hcp Y (ferromagnetic in r²SCAN, unlike the real metal; the moments lower that metal by about 40 meV per Y atom), fcc Ir and tetragonal In.", "Our list of phases has no other structure of this formula, so none was compared."], "values": {"formation_energy_eV_per_atom": -0.694, "energy_above_hull_meV_per_atom": 60, "cohesive_energy_eV_per_atom": 4.58, "band_gap_eV": 0.0, "states_at_fermi_level_per_eV_per_atom": 0.6, "unenhanced_sommerfeld_coefficient_mJ_per_K2_per_mol_of_atoms": 1.42, "density_g_per_cm3": 8.16, "volume_Å3_per_atom": 24.3, "magnetic_order": "none", "formation_energy_with_spin_orbit_eV_per_atom": -0.689, "band_gap_with_spin_orbit_eV": 0.0, "states_at_fermi_level_with_spin_orbit_per_eV_per_atom": 0.61, "dimensions_of_bonding": 3, "is_polar": false, "nearest_neighbours_Å": {"Y–Ir": 2.78, "Ir–In": 2.86, "In–In": 2.97}, "neighbours": {"Y1": "4 Ir (2 at 2.90 and 2 at 2.96 Å), 6 In (2 at 3.30, 2 at 3.33 and 2 at 3.40 Å) and 3 Y (1 at 3.58 and 2 at 3.63 Å)", "Y2": "2 Ir at 2.78 Å (81° apart), 8 In at 3.24 to 3.42 Å and 2 Y at 3.63 Å", "Ir": "6 Y (2 at 2.78, 2 at 2.90 and 2 at 2.96 Å), 2 In at 2.86 and 2.88 Å and 1 Ir at 2.89 Å", "In1": "6 In (2 at 2.97, 2 at 3.10 and 2 at 3.63 Å) and 4 Y at 3.33 Å", "In2": "1 Ir at 2.88 Å, 5 In (2 at 3.10 to 3.17 and 3 at 3.56 to 3.63 Å) and 6 Y (2 at 3.30, 2 at 3.35 and 2 at 3.40 Å)", "In3": "1 Ir at 2.86 Å, 4 In (1 at 2.97, 1 at 3.17 and 2 at 3.63 Å) and 6 Y (2 at 3.24, 2 at 3.33 and 2 at 3.42 Å)"}, "lowest_mixture_of_other_formulas": [{"formula": "Y3Ir2In4", "space_group": "P-6", "share_of_atoms": 0.515, "formation_energy_eV_per_atom": -0.767, "structure_is_by_analogy": true}, {"formula": "Y3IrIn5", "space_group": "P-62m", "share_of_atoms": 0.242, "formation_energy_eV_per_atom": -0.704, "structure_is_from": "Alexandria"}, {"formula": "Y11Ir4In9", "space_group": "Cmmm", "share_of_atoms": 0.242, "formation_energy_eV_per_atom": -0.774, "structure_is_from": "Alexandria"}], "energy_above_that_mixture_meV_per_atom": 60}, "structure": {"cell": {"a": 7.671, "b": 3.627, "c": 9.631, "beta": 94.22}, "sites": [["Y", "2m", 0.282, 0, 0.5552], ["Y", "2m", 0.3277, 0, 0.1472], ["Ir", "2n", 0.4248, 0.5, 0.3581], ["In", "1b", 0, 0.5, 0], ["In", "2n", 0.0494, 0.5, 0.3222], ["In", "2n", 0.3219, 0.5, 0.846]], "relaxed_in": "r²SCAN", "before_relaxation": {"source": "a calculated one from the Alexandria database", "space_group": "P2/m", "cell": {"a": 7.687, "b": 3.671, "c": 9.661, "beta": 94.12}, "sites": [["Y", "2m", 0.2817, 0, 0.5565], ["Y", "2m", 0.3257, 0, 0.1489], ["Ir", "2n", 0.4258, 0.5, 0.3594], ["In", "1b", 0, 0.5, 0], ["In", "2n", 0.0484, 0.5, 0.3242], ["In", "2n", 0.3251, 0.5, 0.8491]]}}, "notes_on_the_results": {"notes": ["No lower state came from starting with parallel or opposed spins."]}, "run_times": {"relaxation_and_ground_state": ["The learned potential PET-MAD, first guess at the structure, which DFT may not use (11 atoms): 11 s on 4 vCPUs (AMD EPYC).", "r²SCAN single point, 3 runs (11 atoms): from 12 s (120 k-points, light settings) to 23 s (40 k-points, spin-polarised) on 4 vCPUs (AMD EPYC), summing to 50 s.", "r²SCAN single point, 9 runs: from 7 s (11 atoms, 120 k-points, spin-polarised, light settings) to 21 s (22 atoms, 60 k-points, spin-polarised, light settings) on 16 vCPUs (AMD EPYC), summing to 1.9 min.", "r²SCAN relaxation, 2 runs (11 atoms): 17 s (320 k-points, 5 steps) and 19 s (144 k-points, 6 steps) on 16 vCPUs (AMD EPYC).", "r²SCAN single point with band energies (11 atoms, 160 k-points, bands at 253 k-points): 14 s on 16 vCPUs (AMD EPYC).", "r²SCAN single point with density of states (11 atoms, 72 k-points, 576-point k-mesh for the density of states): 12 s on 16 vCPUs (AMD EPYC).", "r²SCAN+SOC single point with density of states (11 atoms, 72 k-points, 576-point k-mesh for the density of states): 44 s on 16 vCPUs (AMD EPYC).", "Together these used 62 vCPU-minutes."]}}